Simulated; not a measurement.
{"formula": "PbBeF4", "space_group": "I4_1/amd", "property": "refractive index and optical absorption", "method": {"name": "r²SCAN by independent particles, moved to HSE06's gap, without excitons, local fields, phonons or spin–orbit coupling", "program": "dft", "known_error": "In our tests on 54 crystals with direct gaps over 1.2 eV, it missed the refractive index measured below the gap by 3% on average, while Abbe numbers were about a quarter too high, and absorption near the edge was often only half the measured."}, "notes": ["The onsets share the error of HSE06's gap. In our tests on ten halides of Tl or Pb, HSE06 without spin–orbit coupling missed the measured gap by 0.3 eV on average, either way.", "In our tests on five halides of Tl or Pb, HSE06's gap with the coupling was 0.4 to 1.0 eV narrower than the measured one.", "Coordinates of k are in the reciprocal axes of the conventional cell.", "The remaining notes are on the crystal's structure and ground state.", "Without spin–orbit coupling, the gap in r²SCAN of a halide of Tl or Pb is typically about 10% too narrow.", "With spin–orbit coupling a gap in r²SCAN is usually too narrow, so it needn't be nearer the real one than the gap without."], "caution": "Some of these results are doubtful; see the notes after them.", "values": {"refractive_index_at_long_wavelengths": 1.59, "electronic_permittivity": 2.54, "refractive_index_at_589_nm": 1.61, "refractive_index_at_589_nm_by_polarisation": {"across c": 1.6, "along c": 1.63}, "birefringence_at_long_wavelengths": 0.029, "birefringence_at_589_nm": 0.029, "abbe_number": 49, "onset_of_direct_absorption_at_1_per_μm_eV": 7.25, "onset_above_band_gap_eV": 0.18, "onset_of_direct_absorption_at_10_per_μm_eV": 7.25, "direct_absorption_at_589_nm_per_μm": 0, "efficiency_of_an_ideal_solar_cell_0.5_μm_thick_by_direct_absorption_percent": 0.0}, "measured": ["Measured on BePbF4 (phase not stated): refractive index 1.612 (at 589 nm, least principal value).", "Measured on BePbF4 (phase not stated): refractive index 1.62 (at 589 nm, greatest principal value)."], "structure": {"origin_choice": 2, "cell": {"a": 7.329, "c": 6.426}, "sites": [["Pb", "4a", 0, 0.75, 0.125], ["Be", "4b", 0, 0.25, 0.375], ["F", "16h", 0, 0.0816, 0.2263]], "relaxed_in": "r²SCAN", "starting_structure": "a calculated one from the Open Quantum Materials Database"}, "ground_state": {"method": "r²SCAN", "program": "dft", "energy_above_hull_meV_per_atom": 33, "magnetic_order": "none"}, "notes_on_the_results": {"notes": ["Every transition is moved up by 0.93 eV, which makes the least direct gap 7.25 eV, as in HSE06. The band gap in HSE06 is 7.06 eV, and without phonons nothing is absorbed between the two.", "The transition across r²SCAN's least direct gap, at a point near k = (0.33, 0.33, 0.57), is allowed: its Kane energy 2|p|²/m is 1.76 eV, as a mean over polarisations (0.76 across c and 3.8 along c). Another strong transition lies only 0.04 eV higher, and isn't counted.", "Up to 14 eV, the mean ε₂, smoothed by 0.1 eV, has peaks of 5.0 at 7.7 eV, 4.7 at 9.8 eV, 2.0 at 11.0 eV and 1.1 at 13.7 eV.", "Spin–orbit coupling, which is left out, narrows the least direct gap by 0.68 eV, and may move the onsets by as much.", "The remaining notes are on the crystal's structure and ground state.", "The crystal lies 33 meV per atom above another structure of this formula, one built by analogy with a form of SrBeF₄, in space group P2_1/c."]}, "run_times": {"this_property": ["HSE06 single point with band energies (12 atoms, 3×3×3 k-mesh, bands at 7 k-points): 9 s on 16 vCPUs (Intel Xeon).", "r²SCAN single point with independent-particle optics (12 atoms, 5×5×5 k-mesh, 84 bands, k·p interpolation between the k-points): 33 s on 4 vCPUs (Intel Xeon).", "r²SCAN single point with independent-particle optics (12 atoms, 5×5×5 k-mesh, 1 k-point for the optics, 26 empty bands): 14 s on 4 vCPUs (Intel Xeon).", "Together these used 5.5 vCPU-minutes."]}}